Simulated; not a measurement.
{"material": "amorphous SiO₂/largely crystalline HfO₂ with an oxide layer of 75% Li and 25% Mo", "family": "dipole layers between amorphous silica and largely crystalline hafnia", "design": {"dopant": "Mo", "codopant": "Li", "share": 75}, "added_cations_1e14_per_cm2": {"Li": 5.44, "Mo": 1.81}, "method": "Learned potentials made this structure. NEP89 quenched the two films, and PET-MAD relaxed them, and then, with every mass set to 25 u, melted the middle of the stack at 5000 K, held it at 3200 K for 4.5 ps, cooled it to 1400 K in 9 ps and then to 100 K, and relaxed it. r²SCAN at 500 eV (PAW, Γ point, dipole correction) then relaxed it for up to 12 steps, towards 0.12 eV/Å. Atoms tagged 0 stayed where the potentials put them, and those tagged 2 moved as one body. The undoped stacks' and crystalline oxides' values were calculated beforehand in the DFT code, with the same PAW files. A threshold shift is the vacuum step of a blank, which is the same stack with a layer of HfO₂, less this stack's.", "check_against_measurements": "This method missed its check: for six elements, differences between mean shifts were 0.32 V off, where 0.25 was allowed and predicting no change gives 0.44. That supports a large change's direction, and not its size. The other quantities are unchecked. No measured shift was compared for Li. No measured shift was compared for Mo.", "limits": "There is no silicon channel, gate metal or fixed charge, and the layer was put at the interface by hand. The potentials have no explicit long-range electrostatics. PET-MAD's energies favour large dipoles more than r²SCAN's do, so it probably exaggerates differences between layers. The slab's free faces can set its gap. The melt's height is fixed by an assumed volume for each oxide, which the added thickness mostly repeats.", "note": "This is one small glass. Its step scatters from glass to glass by 0.6 to 1.2 V, depending on the layer, so only the mean of many is a prediction. A state's shares are as the DFT code divides it among the atoms, and another division would give other shares.", "zero_of_the_shifts": "The blank only adds HfO₂ to HfO₂, which should shift nothing, yet its vacuum step lies 0.26 ± 0.05 V from that of the stack with no layer, for an unknown cause. So the zero of these shifts is unsure by about that much, and those from the blank were mostly more negative than the measured ones.", "threshold_shift_of_all_cells_V": {"mean": -0.818, "standard_error": 0.082, "cells": 128, "mean_from_the_stack_with_no_layer": -0.553}, "r2SCAN": {"vacuum_step_hafnia_less_silica_eV": -0.123, "slab_gap_eV": 2.505, "highest_filled_state_shares": {"Si": 0.02, "O": 0.94, "Hf": 0.01, "Li": 0.03, "Mo": 0.0}, "lowest_empty_state_shares": {"Si": 0.0, "O": 0.38, "Hf": 0.06, "Li": 0.0, "Mo": 0.56}, "threshold_shift_V": -1.729, "largest_force_left_eV_per_angstrom": 0.102, "dopants": {"Li": {"effective_coordination_number": 2.81, "oxygen_bond_angstrom": 1.963, "share_of_its_oxygens_on_Si": 0.38, "share_of_its_oxygens_on_Hf": 0.62}, "Mo": {"effective_coordination_number": 4.06, "oxygen_bond_angstrom": 1.788, "share_of_its_oxygens_on_Si": 0.0, "share_of_its_oxygens_on_Hf": 0.62}}, "Si_O_Si_bridges": 45, "oxygens_on_one_Si": 6, "O_O_bonds": 0}, "structure_from_the_learned_potentials": {"cell_angstrom": [10.5, 10.5, 28.0], "elements": "Si Si Si O O O O O Si O O O O O O O O O Si O Si O O O Si O O O O O Si O Si O O Si Si O Si Si Si O O O Si O O O Si O O Si O Si Si O O O O O O O O Si O O O Si Si O Si Si Hf O O Hf Hf O Hf O O O O O O Hf O Hf O Hf Hf O O Hf Hf O O O O Hf O O Hf O O O O Hf Hf Hf O Hf O O O O O Hf O O O O O Hf O Hf Hf O Hf O O O Hf O Hf O O O O O Hf O O O O Li Li Li O O Li O O Mo O Li Li O O O Mo", "tags": "10100011001001011011010010101011010110001111011001101101000110010101100012212221222112122222121212221112112111221111212111212122111122222121112111111111111111111", "positions_angstrom": [[4.844, 8.126, 11.22], [5.356, 6.507, 5.797], [5.483, 1.644, 9.189], [4.18, 5.397, 5.636], [1.628, 4.806, 5.564], [1.114, 8.47, 7.731], [4.56, 2.525, 10.194], [4.418, 4.092, 12.347], [8.049, 5.33, 6.009], [6.78, 2.412, 8.462], [0.306, 1.613, 12.612], [6.089, 2.103, 5.945], [2.906, 4.525, 7.86], [4.515, 3.603, 17.128], [0.042, 10.028, 5.932], [0.061, 4.086, 11.686], [5.046, 6.692, 11.971], [6.75, 5.894, 5.204], [2.972, 5.584, 9.084], [5.555, 9.334, 12.016], [1.043, 8.726, 6.139], [5.493, 8.017, 9.72], [2.514, 9.02, 5.58], [9.442, 9.755, 8.265], [0.418, 1.903, 9.391], [4.476, 9.098, 7.483], [3.282, 8.426, 10.978], [7.927, 3.803, 6.517], [1.836, 10.038, 12.413], [8.487, 1.21, 6.714], [0.42, 4.59, 10.195], [1.425, 0.999, 10.266], [0.017, 8.71, 8.889], [1.595, 5.291, 14.155], [3.513, 2.834, 5.923], [1.628, 1.028, 11.887], [9.772, 2.653, 11.92], [0.571, 7.324, 5.478], [4.574, 1.642, 6.296], [4.758, 7.742, 8.317], [4.304, 2.537, 11.811], [9.54, 2.092, 10.335], [6.211, 0.565, 10.185], [5.373, 1.53, 12.461], [0.358, 5.767, 5.917], [1.015, 3.384, 9.313], [0.765, 8.877, 10.325], [5.62, 6.753, 7.38], [9.351, 6.058, 8.443], [1.587, 5.697, 9.99], [9.378, 4.927, 9.605], [4.083, 9.208, 5.902], [4.232, 5.201, 10.003], [1.45, 6.883, 14.209], [9.804, 0.37, 7.136], [9.568, 7.436, 9.195], [4.896, 7.964, 5.178], [0.142, 5.61, 7.538], [4.504, 1.344, 7.901], [7.593, 0.26, 12.758], [2.829, 2.048, 12.219], [0.369, 1.413, 7.841], [4.37, 0.25, 5.478], [5.191, 5.195, 11.314], [9.456, 5.36, 5.182], [1.497, 7.462, 12.628], [3.315, 7.041, 8.483], [1.795, 8.63, 11.585], [6.277, 0.298, 11.848], [8.207, 6.273, 7.329], [3.06, 4.377, 6.237], [7.349, 2.369, 6.926], [8.024, 10.407, 18.731], [9.908, 5.234, 22.766], [6.411, 8.041, 22.821], [10.078, 2.282, 17.306], [1.161, 9.192, 22.39], [9.91, 10.484, 22.767], [8.158, 3.942, 22.395], [5.229, 6.21, 16.745], [1.16, 7.722, 21.0], [1.158, 5.198, 20.808], [2.908, 5.234, 22.762], [9.705, 3.888, 18.451], [6.475, 9.237, 18.557], [2.91, 1.358, 21.292], [10.008, 1.106, 19.148], [8.162, 9.191, 22.395], [6.406, 2.792, 22.822], [6.409, 1.355, 21.297], [1.159, 3.942, 22.39], [8.157, 2.471, 21.008], [4.556, 1.028, 17.17], [2.91, 6.608, 21.292], [8.152, 5.258, 18.748], [4.668, 10.448, 20.809], [6.399, 6.285, 19.217], [2.91, 8.044, 22.817], [4.665, 5.198, 20.81], [4.66, 3.942, 22.392], [1.122, 6.366, 17.213], [5.515, 8.051, 14.605], [1.102, 10.197, 18.608], [8.16, 7.721, 21.006], [9.721, 2.593, 15.382], [6.739, 5.62, 14.289], [8.159, 5.195, 20.812], [2.632, 7.638, 17.183], [9.762, 8.684, 16.088], [2.917, 2.476, 17.697], [4.662, 7.722, 21.004], [9.907, 1.356, 21.294], [3.159, 6.409, 18.878], [1.287, 3.591, 17.065], [7.933, 5.682, 16.747], [6.469, 0.059, 15.245], [8.159, 10.446, 20.812], [6.216, 2.34, 17.222], [6.409, 5.232, 22.769], [6.642, 3.854, 18.478], [0.027, 7.465, 14.754], [7.82, 8.033, 15.737], [1.158, 10.447, 20.808], [8.198, 1.522, 14.565], [9.913, 8.044, 22.818], [4.68, 10.142, 18.703], [4.663, 9.192, 22.392], [1.157, 2.471, 21.001], [1.052, 5.039, 18.617], [2.809, 9.084, 18.793], [6.298, 1.193, 19.153], [9.875, 6.299, 19.228], [6.411, 6.606, 21.296], [4.66, 2.473, 21.002], [9.909, 6.607, 21.293], [6.41, 10.482, 22.771], [2.911, 10.485, 22.76], [6.83, 2.69, 15.365], [2.908, 2.794, 22.816], [2.872, 1.102, 19.194], [4.757, 5.086, 18.625], [2.888, 3.91, 19.059], [9.91, 2.794, 22.819], [1.239, 9.092, 16.764], [8.492, 2.811, 12.844], [7.722, 3.777, 9.947], [7.314, 4.31, 12.962], [7.649, 9.281, 14.126], [4.432, 8.89, 16.943], [6.663, 4.663, 11.14], [3.337, 4.937, 13.806], [2.682, 7.468, 15.135], [9.616, 9.277, 18.102], [4.991, 9.57, 15.342], [1.298, 1.091, 17.122], [1.881, 10.404, 15.488], [0.581, 4.149, 15.182], [8.144, 1.344, 17.251], [9.271, 10.265, 15.073], [3.632, 10.331, 14.587], [6.713, 6.531, 15.746]]}, "structure_after_r2SCAN": {"cell_angstrom": [10.5, 10.5, 28.0], "elements": "Si Si Si O O O O O Si O O O O O O O O O Si O Si O O O Si O O O O O Si O Si O O Si Si O Si Si Si O O O Si O O O Si O O Si O Si Si O O O O O O O O Si O O O Si Si O Si Si Hf O O Hf Hf O Hf O O O O O O Hf O Hf O Hf Hf O O Hf Hf O O O O Hf O O Hf O O O O Hf Hf Hf O Hf O O O O O Hf O O O O O Hf O Hf Hf O Hf O O O Hf O Hf O O O O O Hf O O O O Li Li Li O O Li O O Mo O Li Li O O O Mo", "tags": "10100011001001011011010010101011010110001111011001101101000110010101100012212221222112122222121212221112112111221111212111212122111122222121112111111111111111111", "positions_angstrom": [[4.838, 8.136, 11.19], [5.356, 6.507, 5.797], [5.482, 1.644, 9.171], [4.18, 5.397, 5.636], [1.628, 4.806, 5.564], [1.114, 8.47, 7.731], [4.563, 2.501, 10.189], [4.426, 4.04, 12.364], [8.049, 5.33, 6.009], [6.78, 2.412, 8.462], [0.329, 1.638, 12.55], [6.089, 2.103, 5.945], [2.906, 4.525, 7.86], [4.444, 3.541, 16.647], [0.042, 10.028, 5.932], [0.041, 4.077, 11.651], [4.946, 6.693, 11.924], [6.75, 5.894, 5.204], [2.952, 5.583, 9.084], [5.605, 9.319, 11.974], [1.043, 8.726, 6.139], [5.511, 7.995, 9.706], [2.514, 9.02, 5.58], [9.442, 9.755, 8.265], [0.475, 1.896, 9.376], [4.476, 9.098, 7.483], [3.315, 8.589, 10.923], [7.927, 3.803, 6.517], [1.706, 9.989, 12.42], [8.487, 1.21, 6.714], [0.416, 4.589, 10.173], [1.496, 0.996, 10.24], [0.017, 8.71, 8.889], [1.692, 5.135, 13.891], [3.513, 2.834, 5.923], [1.641, 0.992, 11.866], [9.769, 2.634, 11.838], [0.571, 7.324, 5.478], [4.574, 1.642, 6.296], [4.758, 7.742, 8.317], [4.339, 2.493, 11.809], [9.582, 2.057, 10.265], [6.202, 0.509, 10.088], [5.482, 1.513, 12.39], [0.358, 5.767, 5.917], [1.048, 3.386, 9.308], [0.771, 8.914, 10.286], [5.62, 6.753, 7.38], [9.351, 6.058, 8.443], [1.55, 5.719, 9.945], [9.369, 4.908, 9.579], [4.083, 9.208, 5.902], [4.171, 5.155, 10.024], [1.478, 6.715, 13.932], [9.804, 0.37, 7.136], [9.571, 7.435, 9.195], [4.896, 7.964, 5.178], [0.142, 5.61, 7.538], [4.504, 1.344, 7.901], [7.708, 0.185, 12.521], [2.9, 1.921, 12.236], [0.369, 1.413, 7.841], [4.37, 0.25, 5.478], [5.143, 5.179, 11.324], [9.456, 5.36, 5.182], [1.553, 7.334, 12.38], [3.315, 7.041, 8.483], [1.807, 8.631, 11.513], [6.33, 0.265, 11.729], [8.207, 6.273, 7.329], [3.06, 4.377, 6.237], [7.349, 2.369, 6.926], [7.976, 10.342, 18.292], [9.841, 5.175, 22.33], [6.345, 7.982, 22.385], [10.046, 2.228, 16.925], [1.095, 9.133, 21.954], [9.843, 10.425, 22.331], [8.092, 3.883, 21.959], [5.055, 6.204, 16.405], [1.093, 7.663, 20.564], [1.092, 5.139, 20.372], [2.842, 5.176, 22.326], [9.63, 3.83, 18.044], [6.428, 9.178, 18.141], [2.843, 1.3, 20.856], [9.938, 1.041, 18.71], [8.095, 9.132, 21.959], [6.34, 2.733, 22.386], [6.342, 1.296, 20.861], [1.092, 3.883, 21.954], [8.091, 2.412, 20.572], [4.526, 0.936, 16.699], [2.844, 6.55, 20.856], [8.08, 5.188, 18.333], [4.601, 10.389, 20.373], [6.33, 6.221, 18.785], [2.844, 7.986, 22.381], [4.598, 5.14, 20.374], [4.593, 3.883, 21.956], [1.061, 6.338, 16.837], [5.435, 8.029, 14.352], [1.059, 10.129, 18.185], [8.094, 7.662, 20.57], [9.711, 2.535, 15.013], [6.478, 5.56, 13.974], [8.092, 5.136, 20.376], [2.622, 7.563, 16.85], [9.762, 8.505, 15.754], [2.858, 2.418, 17.259], [4.596, 7.664, 20.568], [9.841, 1.297, 20.858], [3.071, 6.332, 18.516], [1.224, 3.539, 16.67], [7.764, 5.585, 16.343], [6.479, -0.001, 14.924], [8.092, 10.387, 20.376], [6.148, 2.297, 16.78], [6.342, 5.173, 22.333], [6.544, 3.786, 18.062], [0.031, 7.279, 14.42], [7.79, 7.92, 15.342], [1.091, 10.389, 20.372], [8.192, 1.395, 14.333], [9.846, 7.985, 22.382], [4.632, 10.096, 18.3], [4.597, 9.133, 21.956], [1.091, 2.412, 20.564], [0.981, 4.988, 18.206], [2.753, 9.023, 18.43], [6.248, 1.136, 18.698], [9.789, 6.244, 18.782], [6.344, 6.547, 20.86], [4.594, 2.414, 20.566], [9.842, 6.548, 20.857], [6.344, 10.423, 22.334], [2.844, 10.426, 22.324], [6.78, 2.677, 14.934], [2.841, 2.736, 22.38], [2.837, 1.044, 18.75], [4.697, 5.011, 18.211], [2.85, 3.833, 18.624], [9.843, 2.735, 22.383], [1.222, 9.009, 16.376], [8.416, 2.732, 12.63], [7.727, 3.784, 10.029], [7.008, 3.94, 13.042], [7.694, 9.177, 13.812], [4.373, 8.841, 16.598], [6.607, 4.65, 11.125], [3.528, 4.972, 13.978], [2.713, 7.332, 14.82], [9.574, 9.191, 17.728], [4.948, 9.588, 15.04], [1.254, 1.028, 16.693], [1.746, 10.311, 15.042], [0.579, 4.001, 14.794], [8.097, 1.284, 16.766], [9.312, 10.114, 14.778], [3.608, 10.317, 14.24], [6.558, 6.511, 15.394]]}, "run_times": ["melt and quench of 2 cells with the learned potential PET-MAD, 64 runs (161 atoms): 2,026 to 5,312 s each on 4 vCPUs (AMD EPYC, Intel Xeon).", "r²SCAN relaxation, 128 runs (161 atoms): 101 to 1,311 s each on 16 vCPUs (AMD EPYC, Intel Xeon).", "HSE06 single point, 4 runs (161 atoms): 416 to 1,036 s each on 16 vCPUs (AMD EPYC, Intel Xeon)."]}